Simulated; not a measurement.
{"formula": "HfO(SO4)", "space_group": "C2/c", "property": "refractive index and optical absorption", "method": {"name": "r²SCAN by independent particles, moved to HSE06's gap, without excitons, local fields, phonons or spin–orbit coupling", "program": "dft", "known_error": "In our tests on 54 crystals with direct gaps over 1.2 eV, it missed the refractive index measured below the gap by 3% on average, while Abbe numbers were about a quarter too high, and absorption near the edge was often only half the measured."}, "notes": ["The onsets share the error of HSE06's gap. In our tests on 19 crystals other than halides to which it gave over 6 eV, HSE06 missed the measured gap, mostly an edge of absorption, by 0.65 eV on average, and was usually too narrow.", "The remaining notes are on the crystal's structure and ground state.", "The gap in r²SCAN is typically 20 to 30% too narrow, by our tests."], "caution": "The crystal's structure or ground state is in some doubt; see the notes after the results.", "values": {"refractive_index_at_long_wavelengths": 1.73, "electronic_permittivity": 3.0, "refractive_index_at_589_nm": 1.75, "refractive_index_at_589_nm_by_polarisation": {"at 32° from a": 1.7, "along b": 1.76, "at 30° from c": 1.8}, "birefringence_at_long_wavelengths": 0.094, "birefringence_at_589_nm": 0.102, "abbe_number": 53, "onset_of_direct_absorption_at_1_per_μm_eV": 6.49, "onset_above_band_gap_eV": 0.13, "onset_of_direct_absorption_at_10_per_μm_eV": 6.79, "direct_absorption_at_589_nm_per_μm": 0, "efficiency_of_an_ideal_solar_cell_0.5_μm_thick_by_direct_absorption_percent": 0.0}, "structure": {"cell": {"a": 5.334, "b": 14.388, "c": 9.853, "beta": 91.62}, "sites": [["Hf", "4c", 0.25, 0.25, 0], ["Hf", "4e", 0, 0.0835, 0.25], ["S", "8f", 0.2525, 0.1077, 0.5708], ["O", "8f", -0.0029, 0.3498, 0.416], ["O", "8f", 0.0627, 0.1817, 0.5902], ["O", "8f", 0.2129, 0.1692, 0.1609], ["O", "8f", 0.2199, 0.066, 0.4338], ["O", "8f", 0.2278, 0.0367, 0.6747]], "relaxed_in": "r²SCAN", "starting_structure": "a guess, made by putting other elements into another crystal's structure, and relaxing or resizing it with learned potentials"}, "ground_state": {"method": "r²SCAN", "program": "dft", "energy_above_hull_meV_per_atom": 18, "magnetic_order": "none"}, "notes_on_the_results": {"notes": ["Every transition is moved up by 1.19 eV, which makes the least direct gap 6.36 eV, as in HSE06. That is also its band gap, to within 0.02 eV.", "The transition across r²SCAN's least direct gap, at Γ, is weak: its Kane energy 2|p|²/m is 0.03 eV, as a mean over polarisations. That is summed over the 2 transitions within about 0.03 eV of the lowest. The first transition at that point whose mean Kane energy is 1 eV or more lies 0.64 eV higher.", "Some polarisation reaches 1 per μm at 6.39 eV, and at 6.80 eV all of them do, a spread of 0.41 eV. The first polarisation lies at 14° from a and the last along b, 90° apart.", "Up to 13 eV, the mean ε₂, smoothed by 0.1 eV, has peaks of 4.9 at 7.6 eV and 3.5 at 11.8 eV.", "The remaining notes are on the crystal's structure and ground state.", "Another structure of this formula, one built by analogy with a form of TiSO₅, in space group Pnma, lies 10 meV per atom below the crystal."]}, "run_times": {"this_property": ["HSE06 single point with band energies (28 atoms, 20 k-points, bands at 4 k-points): 34 s on 16 vCPUs (AMD EPYC).", "r²SCAN single point with independent-particle optics (28 atoms, 45 k-points, 226 bands, k·p interpolation between the k-points): 2.1 min on 4 vCPUs (AMD EPYC).", "r²SCAN single point with independent-particle optics (28 atoms, 45 k-points, 1 k-point for the optics, 72 empty bands): 48 s on 4 vCPUs (AMD EPYC).", "Together these used 21 vCPU-minutes."]}}